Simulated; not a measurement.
{"formula": "UNiAs2", "space_group": "P4/nmm", "property": "magnetic ground state among collinear orders", "method": {"name": "r²SCAN", "program": "dft", "known_error": "On compounds of Ce, Yb and the actinides in our tests, it told rightly whether a magnet has a net moment or is an antiferromagnet in 29 of 41, and gave moments to 30 of 43 that have no magnetic order."}, "notes": ["The moments are spins alone, and a site's is that within a sphere whose radius is about 0.4 of its atom's shortest bond.", "A label such as As2 counts that element's sites, in the structure's order.", "The values with spin–orbit coupling rest on a further run, with no atom moved and the spins started along c. All the others leave it out.", "A partly filled 5f shell has several states in r²SCAN, and a calculation can end in one that is up to 0.1 eV per atom above the lowest, with another gap and another ranking of the magnetic orders. In our tests, r²SCAN's volumes for metals with moments on uranium ran from 4% too small to 7% too large.", "The moments on uranium are the spins alone, without the orbital moment, which opposes the spin and is usually as large or larger. The real moments on uranium, and their order, may be quite different, and in many such metals they vanish.", "DFT can miss strong correlation in the 5f bands of uranium, so the real states at the Fermi level may be quite different.", "r²SCAN can give a metal moments that are too large, or that the real one lacks, and can choose the wrong order."], "caution": "Some of these results are doubtful; see the notes after them.", "structure": {"origin_choice": 2, "cell": {"a": 3.963, "c": 9.308}, "sites": [["U", "2c", 0.25, 0.25, 0.2538], ["Ni", "2a", 0.75, 0.25, 0], ["As", "2b", 0.75, 0.25, 0.5], ["As", "2c", 0.25, 0.25, 0.8545]], "relaxed_in": "r²SCAN", "starting_structure": "a calculated one from the Materials Project"}, "values": {"magnetic_order": "antiferromagnetic", "kind_of_order_is_decided_in_this_method": true, "net_moment_μB_per_formula_unit": 0.0, "site_moments_μB": {"U": [2.18, -2.18], "As2": [0.05, -0.05]}, "with_spin_orbit": {"sizes_of_spin_moments_μB": {"U": 1.98}}, "without_it_on_the_same_k_points": {"sizes_of_spin_moments_μB": {"U": 2.18}}, "list_of_orders_from_another_structure_or_filling": [{"order": "spins opposed in half of the U–U pairs at 3.92 Å, 1/4 at 5.35 Å, half at 5.54 Å and 1/4 at 5.59 Å", "energy_meV_per_magnetic_atom": -53}, {"order": "spins opposed in all of the U–U pairs at 3.92 Å, half at 5.35 Å, none at 5.54 Å and half at 5.59 Å", "energy_meV_per_magnetic_atom": -37}, {"order": "spins opposed in 3/4 of the U–U pairs at 3.92 Å, half at 5.35 Å, half at 5.54 Å and half at 5.59 Å", "energy_meV_per_magnetic_atom": -34}, {"order": "spins opposed in half of the U–U pairs at 3.92 Å, half at 5.35 Å, all at 5.54 Å and half at 5.59 Å", "energy_meV_per_magnetic_atom": -31}, {"order": "parallel spins on U with Ni opposed", "energy_meV_per_magnetic_atom": 0}, {"order": "the ground state's order (spins opposed in none of the U–U pairs at 3.92 Å, all at 5.35 Å, none at 5.54 Å and all at 5.59 Å)", "energy_meV_per_magnetic_atom": 17.8}]}, "measured": ["The measured magnetic order of its U atoms is antiferromagnetic, by neutron diffraction (quoted by Kaczorowski et al., Journal of Physics: Condensed Matter, 1991).", "The measured ordered moment of its U atoms is 1.85 μB (quoted by Werwiński and Szajek, arXiv:2503.14166, 2025). In U the orbital moment opposes the spin and is often the larger, so the measured moment can't be compared with a calculated spin, and any nearness of the two is chance.", "A real order can be non-collinear, or repeat over a longer distance than any of the few arrangements that are calculated.", "An ordered moment that is measured by neutrons includes the orbital part, and in an antiferromagnet is lowered by zero-point fluctuations of the spins, while a calculated one is the spin within a sphere."], "ground_state": {"method": "r²SCAN", "program": "dft", "energy_above_hull_meV_per_atom": 20}, "notes_on_the_results": {"notes": ["By their coarse meshes of k-points, the list's energies can be several meV off.", "Spins are parallel out to 3.96 Å, and opposed in all of the U–U pairs at 5.37 Å and in all at 5.49 Å. The spins form alternating (001) layers, 4.7 Å apart.", "This is the lowest state found from 11 collinear starts. The list's distances and energies, per U, are from rougher runs with fewer k-points, on the structure to which parallel spins first relaxed. With the two compared states relaxed and with the full k-points, this state lies 11.8 meV per U below the state whose large U spins are parallel. The order that is lowest in the list ends 58 meV per U above this one. The list leaves out further states, from −23 up.", "Parallel spins gain 105 meV per U by a distortion that changes the crystal's symmetry, to which an opposed order led, and the comparison allows for that. Much of that gain may come from another filling of the f orbitals, and not from the atoms' moves.", "A distortion to a lower symmetry strains the crystal by up to 0.5%, which is averaged out in the structure that is given.", "The list is from before parallel spins gained 105 meV per U, so its differences hold much of that gain, and aren't couplings of the spins."]}}